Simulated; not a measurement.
{"formula": "Na3Sb", "space_group": "P6_3/mmc", "property": "phonon spectrum", "method": {"name": "harmonic phonons by finite displacements in r²SCAN+rVV10", "program": "Our DFT code for the forces and phonopy 4.13 for the interpolation, with our own scripts for the force constants and sums", "known_error": "In our tests of r²SCAN, 11 of 136 crystals with a measured structure had an imaginary mode, and in 7 crystals whose lowest mode was at 20i to 73i cm⁻¹, VASP's lay within 9 cm⁻¹ of it."}, "notes": ["The LO–TO splitting is from Born charges and ε∞ found by perturbation theory in our DFT code with r²SCAN.", "The optical frequencies at Γ are without the shift of the longitudinal modes.", "The zone's boundary is listed only where a wave doubles the cell.", "A negative frequency is an imaginary one.", "The values leave out spin–orbit coupling.", "The remaining notes are on the crystal's structure and ground state.", "Without spin–orbit coupling, a narrow gap in r²SCAN+rVV10 of a compound of Sb, Te, Hg or Tl can be too wide as well as too narrow.", "With spin–orbit coupling a gap in r²SCAN+rVV10 is usually too narrow, so it needn't be nearer the real one than the gap without."], "caution": "Some of these results are doubtful; see the notes after them.", "structure": {"cell": {"a": 5.305, "c": 9.436}, "sites": [["Na", "2b", 0, 0, 0.25], ["Na", "4f", "1/3", "2/3", 0.5832], ["Sb", "2c", "1/3", "2/3", 0.25]], "relaxed_in": "r²SCAN+rVV10", "starting_structure": "a measured one from the Crystallography Open Database"}, "values": {"has_imaginary_modes": true, "most_imaginary_frequency_cm-1": -17, "most_imaginary_at": "K", "highest_frequency_cm-1": 220, "optical_frequencies_at_gamma_cm-1": [47, 47, 79, 80, 88, 88, 97, 109, 109, 131, 131, 135, 135, 149, 150, 193, 198, 198, 200, 200, 206], "highest_longitudinal_frequency_at_gamma_cm-1": 209, "frequencies_at_zone_boundary_cm-1": {"A": [31, 31, 31, 31, 66, 66, 93, 93, 99, 99, 99, 99, 134, 134, 134, 134, 151, 151, 199, 199, 199, 199, 207, 207], "M": [37, 42, 57, 59, 64, 73, 79, 82, 96, 98, 111, 112, 131, 131, 140, 141, 153, 158, 167, 192, 199, 202, 205, 220], "L": [47, 47, 60, 60, 72, 72, 81, 81, 98, 98, 103, 103, 133, 133, 135, 135, 156, 156, 180, 180, 200, 200, 216, 216]}, "dispersion_cm-1": {"(ζ, 0, 0)": {"ζ = 0": [0, 0, 0, 47, 47, 79, 80, 88, 88, 97, 109, 131, 131, 135, 135, 138, 149, 150, 193, 198, 200, 200, 206, 209], "ζ = 1/8*": [19, 22, 38, 50, 58, 65, 76, 83, 86, 105, 110, 126, 131, 133, 134, 141, 151, 151, 191, 195, 199, 200, 208, 210], "ζ = 1/4*": [32, 41, 47, 55, 69, 71, 78, 80, 83, 97, 114, 115, 132, 135, 136, 139, 151, 153, 181, 194, 199, 201, 208, 214], "ζ = 3/8*": [32, 47, 56, 57, 61, 75, 80, 88, 92, 93, 110, 113, 131, 134, 139, 140, 152, 157, 171, 192, 199, 201, 206, 218], "ζ = 1/2": [37, 42, 57, 59, 64, 73, 79, 82, 96, 98, 111, 112, 131, 131, 140, 141, 153, 158, 167, 192, 199, 202, 205, 220]}, "(ζ, ζ, 0)": {"ζ = 0": [0, 0, 0, 47, 47, 79, 80, 88, 88, 97, 109, 131, 131, 135, 135, 138, 149, 150, 193, 198, 200, 200, 206, 209], "ζ = 1/6*": [38, 47, 48, 54, 63, 77, 78, 78, 93, 98, 108, 114, 126, 126, 144, 146, 152, 153, 181, 184, 201, 205, 207, 214], "ζ = 1/4*": [23, 51, 52, 65, 70, 73, 90, 94, 95, 97, 102, 109, 117, 119, 146, 152, 154, 158, 173, 178, 202, 204, 210, 216], "ζ = 1/3": [-17, 58, 58, 60, 76, 76, 86, 94, 99, 107, 107, 108, 108, 110, 142, 153, 153, 164, 174, 174, 200, 200, 214, 214], "ζ = 1/2": [37, 42, 57, 59, 64, 73, 79, 82, 96, 98, 111, 112, 131, 131, 140, 141, 153, 158, 167, 192, 199, 202, 205, 220]}, "(0, 0, ζ)": {"ζ = 0": [0, 0, 0, 47, 47, 80, 85, 88, 88, 97, 109, 109, 131, 131, 135, 135, 150, 180, 193, 198, 198, 200, 200, 206], "ζ = 1/8*": [8, 8, 19, 46, 46, 80, 85, 88, 88, 97, 108, 108, 131, 131, 135, 135, 149, 175, 196, 198, 198, 200, 200, 206], "ζ = 1/4*": [16, 16, 37, 43, 43, 78, 87, 91, 91, 98, 106, 106, 132, 132, 135, 135, 147, 167, 199, 199, 199, 199, 201, 207], "ζ = 3/8*": [24, 24, 37, 37, 53, 74, 90, 95, 95, 96, 102, 102, 133, 133, 134, 134, 147, 158, 199, 199, 199, 199, 205, 208], "ζ = 1/2": [31, 31, 31, 31, 66, 66, 93, 93, 99, 99, 99, 99, 134, 134, 134, 134, 151, 151, 199, 199, 199, 199, 207, 207]}}, "density_of_states": {"bin_width_cm-1": 20, "percent_of_modes": [0, 3, 11, 12, 15, 10, 10, 13, 4, 6, 15], "percent_imaginary": 0.1}, "mean_frequency_cm-1": null, "zero_point_energy_meV_per_atom": null, "vibrational_entropy_J_per_K_mol_atoms": null, "isochoric_heat_capacity_J_per_K_mol_atoms": null}, "ground_state": {"method": "r²SCAN+rVV10", "program": "our DFT code", "energy_above_hull_meV_per_atom": 0, "magnetic_order": "none"}, "notes_on_the_results": {"notes": ["The force constants are from frozen waves at 4 distinct wavevectors, on a superlattice that is at least 10 Å across. One more wave was calculated, where the interpolation was imaginary.", "There are imaginary modes at 1 of the 5 wavevectors that were calculated. The lowest calculated mode is 17i cm⁻¹ at K. It has 100% of its kinetic energy on Na. Na moves furthest. So the crystal would probably distort at 0 K, unless zero-point motion prevents it. Heat can make such a structure stable, which harmonic phonons can't show.", "The sums over the modes don't count as values, since they need every mode to be real. With every imaginary mode taken as a real one of the same size, the sums over the zone give a mean frequency of 123 cm⁻¹, a zero-point energy of 22.8 meV per atom, and at 298 K an entropy of 41.4 and a heat capacity of 24.1 J/(K·mol of atoms).", "The dispersion's lines are in the reciprocal axes of the conventional cell, and run from Γ up to the wave that doubles the primitive cell. A point with * is interpolated, which is least sure for the lowest branches, and can make a real mode imaginary. At ζ = 0 the longitudinal modes have their shift for that direction. A mode with * that lies below the lowest calculated one may be the interpolation's own error. Here the interpolation may well make the lowest modes too soft."]}, "run_times": {"this_property": ["Our DFT code, r²SCAN+rVV10 single point, 2 runs (8 atoms): 11 s (375 k-points) and 16 s (384 k-points) on 4 vCPUs (AMD EPYC).", "Our DFT code, r²SCAN+rVV10 single point, 20 runs: from 14 s (8 atoms, 384 k-points) to 87 s (24 atoms, 5×5×5 k-mesh) on 16 vCPUs (AMD EPYC), summing to 11 min.", "Our DFT code, r²SCAN DFPT permittivity and Born charges with their ground state (8 atoms, 144 k-points, 405-point k-mesh for the density and further k-points of its own for the field's response): 28 s on 16 vCPUs (AMD EPYC).", "phonopy, phonon spectrum and thermal properties from given force constants (8 atoms): 2 s on 4 vCPUs (AMD EPYC).", "phonopy, phonon density of states from given force constants (8 atoms): 2 s on 4 vCPUs (AMD EPYC).", "phonopy, phonon dispersion from given force constants (8 atoms): 1 s on 4 vCPUs (AMD EPYC).", "Together these used 3.0 vCPU-hours."]}}